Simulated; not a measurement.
{"formula": "Sr3MnTi2O9", "space_group": "P-3m1", "property": "band gap", "method": {"name": "HSE06, without phonons or spin–orbit coupling", "program": "dft", "known_error": "In our tests on 44 magnetic insulators of 3d metals, HSE06 missed the measured gap, mostly an edge of absorption, by 0.7 eV on average, and was usually too wide."}, "notes": ["Whether the gap is direct is judged in the zone of the magnetic cell, which is twice as large as the crystal's primitive cell and folds its bands.", "Excitations within a partly filled d shell can absorb light far below this gap.", "The remaining notes are on the crystal's structure and ground state.", "r²SCAN+U can choose the wrong magnetic order, or give one to a crystal that really has none."], "caution": "The crystal's structure or ground state is in some doubt; see the notes after the results.", "structure": {"cell": {"a": 5.473, "c": 6.705}, "sites": [["Sr", "1a", 0, 0, 0], ["Sr", "2d", "1/3", "2/3", 0.3359], ["Mn", "1b", 0, 0, 0.5], ["Ti", "2d", "1/3", "2/3", 0.8301], ["O", "3e", 0.5, 0, 0], ["O", "6i", 0.1639, 0.8361, 0.6634]], "relaxed_in": "r²SCAN+U (U = 1.7 eV on Mn and 1.4 eV on Ti)", "starting_structure": "a calculated one from the Alexandria database"}, "values": {"band_gap_eV": 3.34, "gap_type": "indirect", "least_direct_gap_eV": 3.44, "sizes_of_the_largest_moments_within_atomic_spheres_μB": {"Mn": 2.58}}, "ground_state": {"method": "r²SCAN+U", "program": "dft", "energy_above_hull_meV_per_atom": 0, "band_gap_eV": 2.23, "magnetic_order": "antiferromagnetic"}, "notes_on_the_results": {"notes": ["The remaining notes are on the crystal's structure and ground state.", "A non-collinear magnetic order, of which none was calculated, is likely to be lower."]}, "run_times": {"this_property": ["HSE06 single point with band energies (30 atoms, 18 k-points, bands at 10 k-points, spin-polarised): 85 s on 16 vCPUs (AMD EPYC)."]}}